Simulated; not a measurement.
{"step": "C2H5* → CH3* + CH2*", "face": "ScSi(010)", "about": "Part of a network of reactions for the thermal atomic layer deposition of ScSi on itself. The slab was cut from the crystal at rev-vdW-DF2's lattice (a = 3.975, b = 9.870, c = 3.658 Å), and is 7.6 Å thick, with its lowest 50% of atoms held and Sc and Si outermost. In rev-vdW-DF2 it had the lowest surface energy of 26 endings of 9 low-index faces that aren't polar, each in its smallest cell, at chemical potentials midway between those of the film's equilibria with its two neighbouring solids. In rev-vdW-DF2's tests of this slab with Cl, CO and an adatom, a finer k-mesh than the energies' moved an energy of adsorption by up to 0.01 eV (0.6%), a wider cell (where the site was the same) by 0.007 eV (0.3%), and more held layers by 0.02 eV (1.1%), where the percentages are of those energies' mean size. Its low work function can bring the program's warning of density in the vacuum, but 7.5 Å more vacuum moved the energies of HN(CH₃)₂, CH₃ and Br by at most 0.001 eV (0.1% of their binding).", "method": "Plane-wave PAW DFT in our DFT code. rev-vdW-DF2 made the structures and vibrations, from starts that learned potentials proposed, and r²SCAN+rVV10, optB88-vdW and RPBE are single points on those structures. optB88-vdW is close kin to rev-vdW-DF2, so their agreement shows little, and RPBE has no dispersion, so it binds large fragments too weakly. A star marks what is adsorbed. Each fragment is alone in its cell on a clean face, where a film that grows is crowded and rough. Energies are electronic, with no zero-point energy unless they say so. The slab is Sc32Si32, with its lowest 32 atoms held, in a cell of 1.16 nm² by 25 Å, with a dipole correction. Its k-mesh is 2×2 shifted for structures and 3×3 for energies, which are extrapolated from a Gaussian smearing of 0.2 eV. Each energy had a search for lower electronic states. rev-vdW-DF2's also tested for a magnet, and the other methods have spin only where it found one. Wavenumbers are with the slab held still, so by the reduced mass the stretch of a bond to one of its atoms is too low, by up to about half where that atom is much the lighter. Reactants and products are each at their lowest found, and apart, from runs that aren't among those timed here. Atoms count as bonded within 1.22 times the sum of their covalent radii plus 0.1 Å, and hollows of different stacking aren't told apart.", "search": "The learned potential PET-MAD began 18 scans and 40 guesses with the bonds half made, and refined the lowest, which it also tried at 24 other places. Another learned potential climbed from 32 copies of the lowest tops. DFT tried 3 of the lowest paths, and a lower one may exist. Moves between sites and conformers are taken to be faster than the step. One calculator jumped between all these structures, which is the likely cause of any warning on its trajectory's energy.", "known_errors": ["Against 15 barriers of small molecules on Ru, Rh, Ir and NiAl, derived from measurements (three are those of functionals that match molecular beams, one of them RPBE), the mean absolute error was 0.41 eV (46% of the mean size) in rev-vdW-DF2, 0.50 (55%) in r²SCAN+rVV10, 0.35 (39%) in optB88-vdW and 0.16 (18%) in RPBE. On average rev-vdW-DF2 put the 7 from the gas 0.56 eV (77%) too low, the 5 splittings on the surface 0.29 eV (31%) too low and the 3 recombinations 0.28 eV (22%) too high. In rev-vdW-DF2, 29 differences between them of over 0.2 eV (0.87 on average) were 58% off, and 86% had the right sign. So rev-vdW-DF2 missed our pass mark (0.2 eV and 25%, with differences under 50% off and 85% right in sign). RPBE met it. Trends between faces are barely tested. No measured case had a halogen, a precursor or a large ligand, or was on Mo or a silicide.", "A random 162 steps were searched again on PET-MAD alone, about three times as hard and from another seed. In rev-vdW-DF2 its top was over 0.1 eV lower (about 14% of a typical barrier) in 24, and that much higher in 11. Only 10 of the lower ones were converged saddles that lead to the products, and those were at most 0.5 eV lower.", "As a test of the program alone, VASP made r²SCAN+rVV10 single points on the same structures for 1099 steps of smaller fragments without spin. Its barriers differed from our DFT code's by a mean 0.004 eV (0.6% of their mean size), and by at most 0.03."], "outcome": "The top is a saddle that was converged on DFT's forces, with a negative curvature along its mode. DFT relaxations from its two sides gave the structures before and after it. Those could stop at 0.05 eV/Å, so either may be a shelf and no true minimum.", "top_above_the_reactants_eV": {"rev-vdW-DF2": 2.06, "r²SCAN+rVV10": 2.19, "optB88-vdW": 2.05, "RPBE": 2.09, "range": "0.14 eV, 7% of their mean size (0.14 eV without RPBE)"}, "reaction_energy_eV": {"rev-vdW-DF2": 0.63, "r²SCAN+rVV10": 0.62, "optB88-vdW": 0.6, "RPBE": 0.66, "range": "0.06 eV, 10% of their mean size (0.03 eV without RPBE)", "signs": "agree"}, "rates": {"about": "By transition-state theory, at kT/h over the highest in free energy of the top and the two sides, with no tunnelling, diffusion or count of equivalent paths. Where two fragments meet, a constant is per site, and is to be multiplied by both coverages. The adsorbate's atoms vibrate harmonically on a rigid slab, with imaginary modes and those under 50 cm⁻¹ raised to that, which understates the entropy of what is loosely bound.", "°C": [200, 300, 400], "forward": {"rev-vdW-DF2_zero_point_change_to_the_top_eV": -0.15, "rev-vdW-DF2_prefactor_over_the_top_at_300_°C_per_s": "3.5e+13", "log10_rate_constant_per_s": {"rev-vdW-DF2": [-6.9, -3.2, -0.6], "r²SCAN+rVV10": [-8.3, -4.4, -1.6], "optB88-vdW": [-6.8, -3.2, -0.6], "RPBE": [-7.2, -3.5, -0.9], "range": [1.5, 1.2, 1.0], "range_without_RPBE": [1.5, 1.2, 1.0]}}, "backward": {"rev-vdW-DF2_zero_point_change_to_the_top_eV": 0.03, "rev-vdW-DF2_prefactor_over_the_top_at_300_°C_per_s": "6.5e+12", "log10_rate_constant_per_s": {"rev-vdW-DF2": [-2.7, 0.0, 1.9], "r²SCAN+rVV10": [-4.3, -1.3, 0.8], "optB88-vdW": [-3.0, -0.3, 1.7], "RPBE": [-2.7, 0.0, 1.9], "range": [1.6, 1.3, 1.1], "range_without_RPBE": [1.6, 1.3, 1.1]}}}, "in_rev-vdW-DF2": {"apart": {"C2H5*": "C to 2 Sc; C to 1 Sc", "CH2*": "C to 2 Sc and 1 Si", "CH3*": "C to 2 Sc"}, "along_the_path": {"before": {"eV_against_the_top_on_the_structures_mesh": -2.06, "parting_C1–C4_Å": 1.52, "bonded": "C to 2 Sc; C to 1 Sc"}, "top": {"eV_against_the_top_on_the_structures_mesh": 0.0, "parting_C1–C4_Å": 2.22, "bonded": "C to 2 Sc and 1 Si; H to 1 Sc; C to 1 Sc"}, "after": {"eV_against_the_top_on_the_structures_mesh": -1.42, "parting_C1–C4_Å": 4.46, "bonded": "C to 2 Sc and 1 Si; C to 2 Sc"}}, "at_the_top": {"bonds_to_the_slab_Å": {"C1–Si(s)": [2.11], "C1–Sc(s)": [2.23, 2.7], "H2–Sc(s)": [2.26], "C4–Sc(s)": [2.39]}, "own_bonds_Å": {"C1–H2": 1.13, "C1–H3": 1.1, "C4–H5": 1.11, "C4–H6": 1.1, "C4–H7": 1.09}, "bader_charge_e": -1.11, "bader_charges_e": {"C1": -0.68, "H2": -0.09, "H3": 0.0, "C4": -0.3, "H5": -0.03, "H6": -0.02, "H7": 0.0}, "work_function_eV": {"clean": 2.93, "with_it": 3.12}, "d_band_centre_of_the_bonded_atoms_when_clean_eV": 1.38, "largest_move_of_a_slab_atom_Å": 0.17, "wavenumbers_cm-1": "458i 85 129 139 175 254 406 434 503 585 820 905 1019 1359 1361 1391 2686 2883 2968 2997 3061", "structure_Å": "C1 0.00 0.00 1.42; H2 0.30 0.98 1.88; H3 0.48 -0.74 2.08; C4 -1.89 -0.25 2.55; H5 -2.85 0.28 2.37; H6 -2.06 -1.32 2.74; H7 -1.38 0.21 3.40; Si(s) 0.88 -0.40 -0.46; Sc(s) 0.61 2.23 0.03; Sc(s) -1.81 -0.35 0.16"}}, "run_times": ["a search for a fragment's poses with the learned potential PET-MAD (71 atoms): 130 s on 16 vCPUs (Intel Xeon).", "a search for a step's saddles with the learned potential PET-MAD (71 atoms): 1,069 s on 16 vCPUs (Intel Xeon).", "rev-vdW-DF2 search for a saddle and its ends in our DFT code, with the learned potential PET-MAD choosing the steps (71 atoms): 2,056 s on 16 vCPUs (Intel Xeon).", "rev-vdW-DF2 relaxation of a slab in our DFT code (64 atoms): 66 s on 16 vCPUs (Intel Xeon).", "rev-vdW-DF2 single point on a slab in our DFT code, with a search for lower electronic states, 3 runs (64 to 71 atoms): 26 to 288 s each on 16 vCPUs (AMD EPYC, Intel Xeon).", "r²SCAN+rVV10 single point on a slab in our DFT code, with a search for lower electronic states, 2 runs (64 to 71 atoms): 99 to 157 s each on 16 vCPUs (AMD EPYC).", "optB88-vdW single point on a slab in our DFT code, with a search for lower electronic states, 2 runs (64 to 71 atoms): 34 to 110 s each on 16 vCPUs (AMD EPYC, Intel Xeon).", "RPBE single point on a slab in our DFT code, with a search for lower electronic states, 2 runs (64 to 71 atoms): 48 to 79 s each on 16 vCPUs (Intel Xeon).", "searches for saddles and their ends with a learned potential, and not DFT (71 atoms): 28 s on one shared H100.", "rev-vdW-DF2 force constants of an adsorbate by finite differences in our DFT code, 2 runs (71 atoms): 659 to 868 s each on 16 vCPUs (Intel Xeon)."]}